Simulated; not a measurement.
{"formula": "MgRhSn", "space_group": "P-62m", "property": "orbital make-up of the electronic states", "method": {"name": "r²SCAN, with Löwdin's projections of the states", "program": "our DFT code", "known_error": "In our tests on 61 crystals, our DFT code and VASP agreed within 0.05 eV on a centre and 1 point on a share nine times in ten, but another choice of orbitals often changes a share by 10 to 60% of itself, and typically moves a centre by 0.1 eV, or by 0.3 for an early metal's d and 0.7 for a metal's p."}, "notes": ["Our DFT code projects the states on free atoms' orbitals, made orthogonal by Löwdin's method, and our own script averages over energy, so counts and shares are approximate.", "A shell's centre is the mean energy of the middle 80% of its filled states, over all its element's atoms, and its marks are the means around their 10% and 90% points. Its count includes its share of the bonds, so a formally empty shell has one too.", "Energies are from the Fermi level, and states are counted down to −12 eV, or −17 for Sn 5s and Sn 5p. A shell may have gaps between its marks, so its centre is a mean and needn't be a level. Weight in a distant band can pull a mark far out, and the centre too.", "Densities of states are of both spins, and are converged to about 5%, except beside narrow peaks and in dips. Those at the Fermi level are averaged over about 0.1 eV, so beside a steep edge they take in its tail.", "The rest of the states lies in shells that aren't named, such as most elements' outer s, or in no orbital, as between the atoms. Most metals' empty p shells aren't projected on, so their neighbours' counts and shares take in part of that weight.", "These states are calculated without spin–orbit coupling, which would split Sn 5p."], "caution": "The crystal's structure or ground state is in some doubt; see the notes after the results.", "structure": {"cell": {"a": 7.495, "c": 3.333}, "sites": [["Mg", "3f", 0.3849, 0, 0], ["Rh", "1a", 0, 0, 0], ["Rh", "2d", "1/3", "2/3", 0.5], ["Sn", "3g", 0.7152, 0, 0.5]], "relaxed_in": "r²SCAN", "starting_structure": "a calculated one from the Alexandria database"}, "values": {"filled_shells": {"Rh 4d": {"electrons_per_atom": 8.7, "centre_eV": -2.32, "lower_mark_eV": -4.0, "upper_mark_eV": -1.0}, "Sn 5s": {"electrons_per_atom": 1.5, "centre_eV": -7.81, "lower_mark_eV": -9.7, "upper_mark_eV": -2.6}, "Sn 5p": {"electrons_per_atom": 3.0, "centre_eV": -3.41, "lower_mark_eV": -6.2, "upper_mark_eV": -0.6}}, "states_at_the_fermi_level_per_eV_per_atom": 0.43, "mean_states_per_eV_per_atom_in_ranges_from_the_fermi_level": {"−1.5 to 0 eV": 0.61, "−0.3 to 0 eV": 0.52, "0 to 0.3 eV": 0.33, "0 to 1.5 eV": 0.34}, "shares_at_the_fermi_level_percent": {"Rh 4d": 40, "Sn 5p": 34, "Sn 5s": 5, "the rest": 21}, "states_at_the_fermi_level_per_eV_per_atom_of_its_element": {"Rh 4d": 0.52, "Sn 5s": 0.066, "Sn 5p": 0.44}}, "ground_state": {"method": "r²SCAN", "program": "our DFT code", "energy_above_hull_meV_per_atom": 46, "magnetic_order": "none"}, "notes_on_the_results": {"notes": ["Within 1.5 eV of the Fermi level the density of states, per eV and atom and averaged over about 0.1 eV, is highest (1.29) at the lower end of that range. Within 1.5 eV of the Fermi level it is lowest (0.22) at +1.15 eV.", "The remaining notes are on the crystal's structure and ground state.", "Another structure of this formula, one from Alexandria in space group P4/nmm, lies 36 meV per atom below the crystal."]}, "run_times": {"this_property": ["Our DFT code, r²SCAN single point with density of states (9 atoms, 396 k-points, 2,000-point k-mesh for the density of states): 19 s on 16 vCPUs (AMD EPYC)."]}}